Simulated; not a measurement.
{"material": "amorphous Si₇₂C₂₈ at 2.130 g/cm³", "family": "covalent amorphous films", "design": {"base": "Si", "second": "C", "second_percent": 28, "third": null, "third_percent": 0, "fourth": null, "fourth_percent": 0, "packing": 87}, "nominal_atomic_percent": {"C": 28.0, "Si": 72.0}, "method": "One cell of this glass, which learned potentials quenched from the melt and DFT then relaxed. One cell's values scatter about the glass's. Springs hindered gas molecules from forming while it was hot, and where there is Si they also hinder any O from bonding to C or H. The density is an input. So fast a quench leaves far more dangling bonds than a real film has, and the composition may really crystallise or unmix. VASP then calculated the cells in r²SCAN+rVV10 at one k-point, without spin. A cell counts as relaxed if no force is over 0.15 eV/Å. A learned potential proposes how the ions follow a strain or a field, and directions in which it slides are pinned. That can leave one cell's modulus a fifth too high. The moduli are Voigt's averages, an upper bound. Neighbours are counted within 0.4 Å of the sum of their covalent radii but not across four-membered rings, and their means are over the atoms other than hydrogen. The mean bond length averages each kind of bond's median, and leaves out bonds to hydrogen. The formation energy is from the elements' crystals and molecules, whose runs had their own cutoff and k-meshes, with no correction. The electrons' responses are plain r²SCAN's. The spectrum is of independent electrons on a finer mesh, with the empty bands raised by HSE06's shift. The index is at 633 nm, from ε∞ in a finite field, with that spectrum's dispersion. A defect's absorption can pull a cell's index below √ε∞.", "check_against_measurements": {"summary": "Against measurements on deposited films, at their measured densities, this method's mean error, and its root-mean-square error in a change, were: Young's modulus 15% high and 31% (9 cases, and 4 with no value); index 31% high and 76% (10 cases, and 7 with no value); dielectric constant κ 4% low and 23% (13 cases, and 1 with no value). Over amorphous materials of all sorts, they were 1% high and 2% for 50 bond lengths, and 1% high and 13% for 53 coordination numbers. The index did no better than predicting no change. No formation energy or thermal conductivity was compared.", "properties": {"Young's modulus": {"bar": "missed, with an error in a change of 31%, against a bar of 22% and 143% for predicting no change", "least_change_taken_as_resolved": "37%"}, "dielectric constant κ": {"bar": "missed, with an error in a change of 23%, against a bar of 15% and 40% for predicting no change", "least_change_taken_as_resolved": "27%"}, "mean bond length": {"bar": "missed, with an error in a change of 2.7% among films, against a bar of 2% and 22% for predicting no change", "least_change_taken_as_resolved": "4%"}, "mean coordination number": {"bar": "missed, with an error in a change of 13% (15% among films), against a bar of 10% and 69% for predicting no change", "least_change_taken_as_resolved": "17%"}}, "failed": {"refractive index": "an error in a change of 76%, against a bar of 3.5% and 18% for predicting no change"}}, "atoms_in_the_cell": {"C": 28, "Si": 72}, "density_g_per_cm3": 2.13, "youngs_modulus_gpa": 112.871, "mean_coordination": 3.86, "mean_bond_length_angstrom": 2.134, "formation_energy_ev_per_atom": 0.359, "pressure_gpa": -6.268, "bulk_modulus_gpa": 55.712, "shear_modulus_gpa": 48.553, "hse06_gap_between_levels_at_gamma_ev": 0.268, "failures": ["It gave no response to a field. Its gap in r²SCAN is under 0.25 eV, which is too narrow for a finite field."], "structure_from_the_learned_potential": {"cubic_cell_side_angstrom": 12.251, "positions_angstrom": {"C": [[5.031, 1.574, 1.108], [6.868, 1.928, 10.898], [7.85, 2.988, 1.346], [2.732, 5.981, 7.983], [5.491, 7.015, 10.423], [3.317, 7.743, 0.372], [2.879, 5.296, 10.905], [7.62, 0.455, 2.703], [4.812, 3.705, 9.306], [6.385, 11.368, 12.214], [2.924, 8.506, 9.835], [9.865, 2.75, 10.941], [11.119, 8.441, 11.973], [5.453, 4.578, 0.073], [9.923, 5.964, 11.056], [11.804, 11.324, 0.193], [5.332, 3.339, 3.089], [7.564, 4.606, 9.708], [10.47, 4.668, 8.49], [0.362, 6.632, 9.784], [12.046, 1.744, 0.913], [0.319, 3.786, 11.022], [10.392, 4.401, 1.278], [2.433, 3.649, 1.37], [0.851, 8.682, 2.021], [9.261, 0.291, 0.145], [0.609, 6.02, 0.606], [2.696, 6.332, 2.971]], "Si": [[1.864, 7.159, 1.44], [0.949, 2.139, 10.29], [1.715, 11.172, 4.733], [6.963, 6.427, 9.549], [6.312, 6.285, 7.245], [1.621, 4.641, 12.125], [3.776, 2.979, 4.182], [2.826, 7.521, 4.482], [2.887, 11.57, 11.997], [6.516, 1.974, 2.246], [4.399, 6.162, 11.633], [2.496, 0.941, 3.467], [10.123, 6.486, 7.849], [11.792, 5.428, 2.068], [7.111, 4.743, 1.089], [9.089, 7.288, 9.892], [2.205, 11.119, 7.229], [3.038, 3.666, 9.845], [8.447, 2.003, 11.933], [5.493, 2.488, 8.021], [11.608, 7.746, 2.777], [3.727, 3.186, 6.547], [9.544, 1.254, 7.661], [9.635, 3.585, 7.114], [1.07, 2.378, 2.149], [5.802, 10.912, 10.432], [9.043, 9.701, 2.584], [0.706, 9.234, 7.13], [0.785, 0.48, 12.05], [10.761, 1.399, 9.764], [9.222, 5.767, 0.54], [5.582, 0.856, 11.751], [4.395, 3.345, 1.259], [9.424, 4.415, 10.077], [10.802, 0.336, 1.318], [0.253, 9.526, 0.378], [7.904, 11.672, 1.041], [6.161, 3.719, 10.626], [10.368, 9.207, 10.424], [2.432, 7.415, 6.786], [5.451, 10.656, 1.499], [11.71, 6.715, 11.453], [11.668, 10.497, 5.47], [2.466, 9.143, 11.544], [10.162, 4.344, 4.771], [11.75, 7.997, 8.736], [2.258, 6.668, 9.691], [4.887, 8.619, 9.804], [1.901, 4.255, 7.884], [9.395, 3.288, 2.512], [4.428, 5.073, 7.837], [2.335, 4.543, 3.146], [10.346, 8.794, 4.394], [4.01, 0.165, 10.114], [11.209, 3.216, 12.194], [4.578, 6.83, 3.185], [2.217, 9.383, 3.183], [6.174, 5.069, 3.292], [7.375, 5.783, 5.301], [9.461, 0.884, 3.295], [10.402, 11.615, 11.13], [10.389, 0.323, 5.626], [3.922, 0.173, 1.74], [3.355, 9.174, 8.042], [4.2, 8.676, 1.765], [7.09, 10.903, 3.214], [9.902, 8.013, 1.164], [7.365, 4.1, 7.803], [12.215, 4.77, 9.298], [6.941, 0.872, 9.234], [9.589, 6.613, 5.468], [0.161, 3.934, 3.76]]}}, "structure_relaxed_by_dft": {"cubic_cell_side_angstrom": 12.251, "positions_angstrom": {"C": [[5.016, 1.595, 1.059], [6.872, 1.942, 10.856], [7.849, 3.0, 1.327], [2.705, 6.035, 7.968], [5.511, 7.019, 10.466], [3.315, 7.717, 0.375], [2.879, 5.294, 10.892], [7.618, 0.484, 2.666], [4.808, 3.716, 9.283], [6.317, 11.418, 12.16], [2.953, 8.526, 9.836], [9.87, 2.754, 10.925], [11.102, 8.441, 12.003], [5.445, 4.582, 0.067], [9.927, 5.975, 11.058], [11.811, 11.307, 0.207], [5.325, 3.329, 3.075], [7.577, 4.624, 9.687], [10.499, 4.663, 8.502], [0.368, 6.645, 9.793], [12.049, 1.743, 0.91], [0.328, 3.787, 11.023], [10.378, 4.407, 1.272], [2.425, 3.668, 1.379], [0.852, 8.673, 2.045], [9.259, 0.29, 0.122], [0.603, 6.02, 0.606], [2.701, 6.347, 2.996]], "Si": [[1.866, 7.153, 1.449], [0.94, 2.112, 10.291], [1.707, 11.177, 4.728], [6.983, 6.455, 9.596], [6.272, 6.392, 7.309], [1.625, 4.651, 12.127], [3.78, 2.973, 4.172], [2.836, 7.533, 4.501], [2.879, 11.509, 12.029], [6.503, 1.989, 2.207], [4.392, 6.158, 11.639], [2.501, 0.941, 3.463], [10.122, 6.486, 7.893], [11.779, 5.424, 2.051], [7.093, 4.753, 1.078], [9.08, 7.317, 9.9], [2.261, 11.088, 7.241], [3.021, 3.682, 9.791], [8.448, 2.015, 11.914], [5.509, 2.515, 7.982], [11.618, 7.72, 2.801], [3.77, 3.266, 6.521], [9.459, 1.244, 7.724], [9.661, 3.565, 7.136], [1.065, 2.382, 2.162], [5.954, 10.872, 10.327], [8.878, 9.406, 2.776], [0.679, 9.272, 7.15], [0.79, 0.474, 12.061], [10.776, 1.395, 9.759], [9.202, 5.766, 0.529], [5.536, 0.903, 11.68], [4.381, 3.354, 1.245], [9.432, 4.43, 10.075], [10.803, 0.338, 1.322], [0.26, 9.504, 0.379], [7.835, 11.759, 0.981], [6.154, 3.739, 10.601], [10.387, 9.202, 10.419], [2.452, 7.502, 6.802], [5.444, 10.639, 1.429], [11.708, 6.725, 11.459], [11.632, 10.45, 5.466], [2.445, 9.121, 11.545], [10.213, 4.301, 4.779], [11.753, 8.01, 8.742], [2.261, 6.693, 9.693], [4.924, 8.619, 9.816], [1.877, 4.294, 7.836], [9.393, 3.276, 2.494], [4.392, 5.13, 7.845], [2.358, 4.554, 3.159], [10.336, 8.623, 4.495], [4.008, 12.249, 10.136], [11.211, 3.224, 12.184], [4.598, 6.86, 3.211], [2.234, 9.385, 3.191], [6.154, 5.054, 3.297], [7.315, 5.805, 5.373], [9.454, 0.885, 3.292], [10.419, 11.612, 11.13], [10.27, 0.242, 5.621], [3.943, 0.182, 1.738], [3.483, 9.184, 8.051], [4.206, 8.665, 1.755], [7.149, 10.929, 3.147], [9.918, 7.979, 1.194], [7.372, 4.132, 7.772], [12.24, 4.77, 9.318], [7.022, 0.916, 9.161], [9.601, 6.534, 5.554], [0.183, 3.961, 3.742]]}}, "run_times": ["melt and quenches on learned NEPs in LAMMPS, and an anneal on PET-MAD-S 1.6, 6 runs (100 atoms): 3,997 to 4,798 s each on 4 vCPUs (AMD EPYC).", "r²SCAN+rVV10 relaxation in VASP, 4 runs (100 atoms): 494 to 1,202 s each on 16 vCPUs (AMD EPYC, Intel Xeon).", "a step, with no result, 2 runs: 75 to 114 s each on 16 vCPUs (AMD EPYC).", "r²SCAN+rVV10 elastic constants in VASP, 4 runs (100 atoms): 1,204 to 1,533 s each on 16 vCPUs (AMD EPYC).", "HSE06 levels in VASP, 2 runs (100 atoms): 102 to 682 s each on 16 vCPUs (AMD EPYC, Intel Xeon).", "r²SCAN optical spectrum in VASP, 2 runs (100 atoms): 448 to 858 s each on 16 vCPUs (AMD EPYC)."]}